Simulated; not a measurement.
{"formula": "(S8)3(AsI3)", "space_group": "R3m", "property": "spin–orbit splittings at the band edges", "method": {"name": "r²SCAN with spin–orbit coupling", "program": "dft", "known_error": "In our tests on 11 semiconductors with no atom heavier than tellurium, r²SCAN's split-off energies were typically 5% under the measured ones (in Carrier and Wei, arXiv:cond-mat/0403409), while its gaps are usually too narrow, and its spin splittings have had only one test against measurement (Sakano et al., arXiv:1205.3005)."}, "notes": ["The bands, and so the gap, were made self-consistent with spin–orbit coupling, with no atom moved.", "Coordinates of k are in the reciprocal axes of the conventional cell.", "The remaining notes are on the crystal's structure and ground state.", "In a crystal of molecules, the gap in r²SCAN+rVV10 was typically 35 to 45% narrower than by G₀W₀ in our tests."], "values": {"r²SCAN_gap_without_the_coupling_eV": 2.2, "r²SCAN_gap_with_the_coupling_eV": 2.22, "valence_top_at": "zone-boundary point k = (0.5, 0, 0.5)", "conduction_bottom_at": "Γ", "valence_spin_splitting_meV": 0, "valence_spin_splitting_coefficient_α_eV_Å": "under 0.05", "conduction_spin_splitting_meV": 0, "conduction_spin_splitting_coefficient_α_eV_Å": "under 0.05"}, "measured": ["Measured: band gap 2.31 eV."], "structure": {"cell": {"a": 24.711, "c": 4.311}, "sites": [["As", "3a", 0, 0, 0.0132], ["S", "9b", 0.0919, 0.9081, 0.0921], ["S", "9b", 0.2018, 0.7982, 0.1401], ["S", "18c", 0.039, 0.2135, 0.3276], ["S", "18c", 0.0391, 0.4236, 0.7894], ["S", "18c", 0.1178, 0.3693, 0.3674], ["I", "9b", 0.2797, 0.7203, 0.3998]], "relaxed_in": "r²SCAN+rVV10", "starting_structure": "a measured one from the Crystallography Open Database"}, "ground_state": {"method": "r²SCAN+rVV10", "program": "dft", "energy_above_hull_meV_per_atom": 0, "magnetic_order": "none"}, "notes_on_the_results": {"notes": ["Without the coupling, the valence edge at the zone-boundary point k = (0.5, 0, 0.5) has three levels within 39 meV. With it, the second pair of levels there lies 23 meV lower than the first, and the third 42 meV lower. The closest fit to one threefold level has a split-off energy of 12 meV. That doesn't count as a value, since unrelated levels can fit so small an energy by chance.", "Without the coupling, the conduction edge isn't a threefold level that lies clear of the other bands, so it gets no split-off energy.", "Spins at the valence edge: the band's two branches lie within 1 meV of each other. Near the zone-boundary point k = (0.5, 0, 0.5) they have no splitting that is linear in k, or one with a coefficient under 0.05 eV Å. The fit gives about 0.013, which is too small to be resolved here.", "Spins at the conduction edge: the band's two branches lie within 1 meV of each other. Near Γ they have no splitting that is linear in k, or one with a coefficient under 0.05 eV Å. The fit gives about 0.027, which is too small to be resolved here."]}, "run_times": {"this_property": ["r²SCAN single point (28 atoms, 28 k-points): 49 s on 4 vCPUs (Intel Xeon).", "r²SCAN single point (28 atoms, 64 k-points): 25 s on 16 vCPUs (Intel Xeon).", "r²SCAN single point with band energies, 3 runs (28 atoms, 28 k-points): from 16 s (bands at 12 k-points) to 73 s (bands at 36 k-points) on 16 vCPUs (Intel Xeon), summing to 1.9 min.", "r²SCAN+SOC single point with band energies (28 atoms, 28 k-points, with a search for the band edges over many further k-points): 3.0 min on 16 vCPUs (Intel Xeon).", "Together these used 88 vCPU-minutes."]}}